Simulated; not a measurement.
{"formula": "CaLaAu10", "space_group": "Pmmm", "property": "Bader charges", "method": {"name": "r²SCAN, with Bader's analysis of the density", "program": "our DFT code", "known_error": "In our tests on over 100 crystals, our DFT code's and VASP's mean charges of an element differed by 0.01 e in the median, and by about 0.3 e at most, in perchlorates, where our DFT code's match a calculation with all the electrons."}, "notes": ["Sites are numbered by element in the order of the structure's list, and are given only where an element's atoms differ by 0.05 e or more.", "A Bader charge is not an oxidation state: in a salt it's usually smaller, and in an alloy it also counts how the atoms share the space.", "Our own script averages the atoms' charges, and gives any maximum of the density on a bond between two like atoms of a non-metal or metalloid to those atoms.", "Electrons between the atoms, as in an electride, count as an atom's unless the density has a maximum there.", "The values leave out spin–orbit coupling."], "values": {"mean_charges_e": {"Ca": 1.52, "La": 1.79, "Au": -0.33}, "charges_of_unlike_sites_e": {"Au1": -0.3, "Au2": -0.27, "Au3": -0.41, "Au4": -0.39, "Au5": -0.29}, "mean_basin_volumes_Å3": {"Ca": 14.9, "La": 22.3, "Au": 21.3}}, "structure": {"cell": {"a": 4.673, "b": 5.572, "c": 9.606}, "sites": [["Ca", "1a", 0, 0, 0], ["La", "1g", 0, 0.5, 0.5], ["Au", "1d", 0.5, 0, 0.5], ["Au", "1f", 0.5, 0.5, 0], ["Au", "2q", 0, 0, 0.3285], ["Au", "2r", 0, 0.5, 0.1623], ["Au", "4v", 0.5, 0.2522, 0.2522]], "relaxed_in": "r²SCAN", "starting_structure": "a calculated one from the Alexandria database"}, "ground_state": {"method": "r²SCAN", "program": "our DFT code", "energy_above_hull_meV_per_atom": 39, "magnetic_order": "none"}, "run_times": {"this_property": ["Our DFT code, r²SCAN single point with Bader charges (12 atoms, 378 k-points): 18 s on 16 vCPUs (Intel Xeon)."]}}